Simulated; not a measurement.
{"formula": "YVSi", "space_group": "P4/nmm", "property": "relaxed structure and formation energy", "method": {"name": "r²SCAN", "program": "dft", "known_error": "On alloys and other crystals with few anions or none in our tests, it missed measured formation enthalpies by 0.05 eV per atom and volumes by 1.5% on average. Its competing phases and elements may have used any of our builds. Put on one zero, their energies agreed within 0.13 meV per atom in nine of ten, but about one magnetic run in fifty ended in another state."}, "notes": ["A learned potential took the relaxation's first steps, and DFT finished it. No distortion of lower symmetry was looked for, except any that an order of spins or orbitals brings, so the crystal may be unstable against one.", "The hull is built from a list of measured and predicted phases of these elements, in the same method. Most of those were relaxed by a learned potential and then loosely by DFT, which in a few left the potential's cell as it was.", "In our tests the cohesive energies of 22 transition metals missed by 0.4 eV per atom on average, and a compound carries its elements' errors in proportion.", "The states at the Fermi level are averaged over about 0.1 eV.", "The formation energy is relative to hcp Y (ferromagnetic in r²SCAN, unlike the real metal; the moments lower that metal by about 40 meV per Y atom), bcc V and diamond Si.", "Our list of phases has no other structure of this formula, so none was compared.", "r²SCAN can give a metal moments that are too large, or that the real one lacks, and can choose the wrong order."], "values": {"formation_energy_eV_per_atom": -0.632, "energy_above_hull_meV_per_atom": 42, "cohesive_energy_eV_per_atom": 5.12, "band_gap_eV": 0.0, "states_at_fermi_level_per_eV_per_atom": 0.41, "unenhanced_sommerfeld_coefficient_mJ_per_K2_per_mol_of_atoms": 0.98, "density_g_per_cm3": 4.89, "volume_Å3_per_atom": 19.01, "magnetic_order": "ferromagnetic", "kind_of_order_is_decided_in_this_method": true, "net_moment_μB_per_formula_unit": 0.6, "dimensions_of_bonding": 3, "is_polar": false, "nearest_neighbours_Å": {"V–Si": 2.55, "Y–Si": 2.9}, "neighbours": {"Y": "5 Si (4 at 2.90 and 1 at 3.35 Å), 4 V at 3.29 Å and 4 Y at 3.60 Å", "V": "4 Si at 2.55 Å, 4 V at 2.73 Å and 4 Y at 3.29 Å", "Si": "4 V at 2.55 Å and 5 Y (4 at 2.90 and 1 at 3.35 Å)"}, "shortest_distances_of_other_pairs_Å": {"Si–Si": 3.86}, "lowest_mixture_of_other_formulas": [{"formula": "V3Si", "space_group": "Pm-3n", "share_of_atoms": 0.444, "formation_energy_eV_per_atom": -0.509, "structure_is_from": "the Materials Project"}, {"formula": "Y5Si3", "space_group": "P6_3/mcm", "share_of_atoms": 0.444, "formation_energy_eV_per_atom": -0.784, "structure_is_from": "the Materials Project"}, {"formula": "YSi", "space_group": "Cmcm", "share_of_atoms": 0.111, "formation_energy_eV_per_atom": -0.9, "structure_is_from": "the Materials Project"}], "energy_above_that_mixture_meV_per_atom": 42}, "structure": {"origin_choice": 2, "cell": {"a": 3.856, "c": 7.673}, "sites": [["Y", "2c", 0.25, 0.25, 0.3472], ["V", "2a", 0.75, 0.25, 0], ["Si", "2c", 0.25, 0.25, 0.7834]], "relaxed_in": "r²SCAN", "before_relaxation": {"source": "a calculated one from the Alexandria database", "space_group": "P4/nmm", "origin_choice": 2, "cell": {"a": 3.874, "c": 7.627}, "sites": [["Y", "2c", 0.25, 0.25, 0.3467], ["V", "2a", 0.75, 0.25, 0], ["Si", "2c", 0.25, 0.25, 0.7802]]}}, "notes_on_the_results": {"notes": ["The relaxed crystal is itself among the listed phases, one built by analogy with a form of YMnSi."]}, "run_times": {"relaxation_and_ground_state": ["The learned potential PET-OMat, first guess at the structure, which DFT may not use (6 atoms): 7 s on 4 vCPUs (AMD EPYC).", "r²SCAN single point, 9 runs: from 7 s (6 atoms, 72 k-points, spin-polarised) to 35 s (12 atoms, 196 k-points, spin-polarised, light settings) on 4 vCPUs (AMD EPYC), summing to 3.2 min.", "r²SCAN single point, 4 runs (spin-polarised): from 12 s (12 atoms, 192 k-points, light settings) to 49 s (24 atoms, 96 k-points, light settings) on 16 vCPUs (AMD EPYC), summing to 94 s.", "r²SCAN relaxation, 2 runs (spin-polarised): 8 s (6 atoms, 384 k-points, 6 steps) and 21 s (12 atoms, 392 k-points, 3 steps) on 16 vCPUs (AMD EPYC).", "r²SCAN single point with band energies (6 atoms, 784 k-points, bands at 175 k-points, spin-polarised): 9 s on 16 vCPUs (AMD EPYC).", "Together these used 49 vCPU-minutes."]}}